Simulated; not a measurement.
{"formula": "SrPd2Zn2", "space_group": "I4/mmm", "property": "Bader charges", "method": {"name": "r²SCAN, with Bader's analysis of the density", "program": "our DFT code", "known_error": "In our tests on over 100 crystals, our DFT code's and VASP's mean charges of an element differed by 0.01 e in the median, and by about 0.3 e at most, in perchlorates, where our DFT code's match a calculation with all the electrons."}, "notes": ["Sites are numbered by element in the order of the structure's list, and are given only where an element's atoms differ by 0.05 e or more.", "A Bader charge is not an oxidation state: in a salt it's usually smaller, and in an alloy it also counts how the atoms share the space.", "Our own script averages the atoms' charges, and gives any maximum of the density on a bond between two like atoms of a non-metal or metalloid to those atoms.", "Electrons between the atoms, as in an electride, count as an atom's unless the density has a maximum there."], "values": {"mean_charges_e": {"Sr": 1.41, "Pd": -0.81, "Zn": 0.11}, "charges_of_unlike_sites_e": {"Pd1": -0.66, "Pd2": -0.96, "Zn1": 0.16, "Zn2": 0.05}, "mean_basin_volumes_Å3": {"Sr": 18.7, "Pd": 23.1, "Zn": 16.8}}, "structure": {"cell": {"a": 4.294, "c": 21.368}, "sites": [["Sr", "4e", 0, 0, 0.1303], ["Pd", "4d", 0, 0.5, 0.25], ["Pd", "4e", 0, 0, 0.434], ["Zn", "4c", 0, 0.5, 0], ["Zn", "4e", 0, 0, 0.3141]], "relaxed_in": "r²SCAN", "starting_structure": "a calculated one from the Alexandria database"}, "ground_state": {"method": "r²SCAN", "program": "our DFT code", "energy_above_hull_meV_per_atom": 16, "magnetic_order": "none"}, "run_times": {"this_property": ["Our DFT code, r²SCAN single point with Bader charges (10 atoms, 512 k-points): 35 s on 4 vCPUs (AMD EPYC)."]}}